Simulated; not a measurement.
{"formula": "C8H2O4Cl4", "space_group": "P2_1/c", "property": "orbital make-up of the electronic states", "method": {"name": "r²SCAN+rVV10, with Löwdin's projections of the states", "program": "our DFT code", "known_error": "In our tests on 61 crystals, our DFT code and VASP agreed within 0.05 eV on a centre and 1 point on a share nine times in ten, but another choice of orbitals often changes a share by 10 to 60% of itself, and typically moves a centre by 0.1 eV, or by 0.3 for an early metal's d and 0.7 for a metal's p."}, "notes": ["Our DFT code projects the states on free atoms' orbitals, made orthogonal by Löwdin's method, and our own script averages over energy, so counts and shares are approximate.", "A shell's centre is the mean energy of the middle 80% of its filled states, over all its element's atoms, and its marks are the means around their 10% and 90% points. Its count includes its share of the bonds, so a formally empty shell has one too.", "Energies are from the valence-band top, and states are counted down to −12 eV. A shell may have gaps between its marks, so its centre is a mean and needn't be a level. Weight in a distant band can pull a mark far out, and the centre too.", "The shares of the highest filled and the lowest empty state are means over any states that are degenerate with them. Those within 0.3 eV can differ, since a flatter band nearby can outweigh that state.", "The rest of the states lies in shells that aren't named, such as most elements' outer s, or in no orbital, as between the atoms.", "The remaining notes are on the crystal's structure and ground state.", "In a crystal of molecules, the gap in r²SCAN+rVV10 was typically 35 to 45% narrower than by G₀W₀ in our tests."], "caution": "Some of these results are doubtful; see the notes after them.", "values": {"filled_shells": {"C 2p": {"electrons_per_atom": 2.2, "centre_eV": -5.5, "lower_mark_eV": -9.2, "upper_mark_eV": -1.0}, "H 1s": {"electrons_per_atom": 0.4, "centre_eV": -8.73, "lower_mark_eV": -10.9, "upper_mark_eV": -3.8}, "O 2p": {"electrons_per_atom": 4.6, "centre_eV": -4.34, "lower_mark_eV": -8.8, "upper_mark_eV": -1.6}, "Cl 3p": {"electrons_per_atom": 5.0, "centre_eV": -3.12, "lower_mark_eV": -6.5, "upper_mark_eV": -1.2}}, "shares_within_0.3_eV_of_the_valence_band_top_percent": {"C 2p": 51, "Cl 3p": 47, "O 2p": 1, "the rest": 1}, "shares_within_0.3_eV_of_the_conduction_band_bottom_percent": {"C 2p": 76, "O 2p": 15, "Cl 3p": 3, "the rest": 6}, "shares_of_the_highest_filled_state_percent": {"C 2p": 52, "Cl 3p": 46, "O 2p": 1, "the rest": 1}, "shares_of_the_lowest_empty_state_percent": {"C 2p": 75, "O 2p": 14, "Cl 3p": 4, "the rest": 6}}, "structure": {"cell": {"a": 5.561, "b": 7.096, "c": 12.695, "beta": 104.28}, "sites": [["C", "4e", 0.0019, 0.1411, 0.0772], ["C", "4e", 0.0034, 0.2103, 0.6614], ["C", "4e", 0.1962, 0.6274, 0.5145], ["C", "4e", 0.1975, 0.0132, 0.0916], ["H", "4e", 0.0088, 0.558, 0.1827], ["O", "4e", 0.0044, 0.7478, 0.7455], ["O", "4e", 0.015, 0.0393, 0.6254], ["Cl", "4e", 0.4429, 0.7209, 0.0308], ["Cl", "4e", 0.4442, 0.0341, 0.2026]], "relaxed_in": "r²SCAN+rVV10", "starting_structure": "a measured one from the Crystallography Open Database"}, "ground_state": {"method": "r²SCAN+rVV10", "program": "our DFT code", "energy_above_hull_meV_per_atom": 144, "magnetic_order": "none"}, "notes_on_the_results": {"notes": ["What a shell has below the lowest energy that is counted, as in the 2s bands of N, O and F, is left out, so its count can be short. That limit may run through a band here, so the marks and centres of H 1s may depend on it.", "The remaining notes are on the crystal's structure and ground state.", "Its volume ends 8% smaller and its cell's a ends 7% shorter than in the measured structure from which it began. The calculation leaves out thermal and zero-point expansion."]}, "run_times": {"this_property": ["Our DFT code, r²SCAN+rVV10 single point with density of states (36 atoms, 60 k-points, 400-point k-mesh for the density of states): 48 s on 16 vCPUs (AMD EPYC)."]}}